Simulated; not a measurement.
{"formula": "SrC2O4·H2O", "space_group": "P-1", "property": "band gap under pressure", "method": {"name": "r²SCAN, from cells of slightly less and more volume with the shape and atoms relaxed, at 0 K", "program": "dft", "known_error": "In our tests of r²SCAN on nine mostly stiff crystals without moments, the gap's dE/d ln V was on average 1.0 eV from the measured one and its dE/dP 7 meV per GPa, though a soft crystal's error per GPa can be many times that."}, "notes": ["The remaining notes are on the crystal's structure and ground state.", "The gap in r²SCAN is typically 20 to 30% too narrow, by our tests."], "caution": "Some of these results are doubtful; see the notes after them.", "values": {"gap_slope_with_pressure_meV_per_GPa": null, "gap_slope_with_log_volume_eV": null, "least_direct_gap_slope_with_log_volume_eV": null, "hydrostatic_bulk_modulus_GPa": 22.2}, "structure": {"cell": {"a": 6.501, "b": 6.518, "c": 6.522, "alpha": 77.93, "beta": 70.53, "gamma": 71.35}, "sites": [["Sr", "2i", 0.192, 0.1885, 0.4804], ["H", "2i", 0.283, 0.3131, 0.9918], ["H", "2i", 0.3262, 0.513, 0.0543], ["C", "2i", 0.0647, 0.0637, 0.0331], ["C", "2i", 0.3954, 0.6032, 0.5032], ["O", "2i", 0.0716, 0.0261, 0.2275], ["O", "2i", 0.1515, 0.1946, 0.8856], ["O", "2i", 0.2151, 0.572, 0.502], ["O", "2i", 0.3538, 0.357, 0.0824], ["O", "2i", 0.425, 0.7826, 0.5094]], "relaxed_in": "r²SCAN", "starting_structure": "a calculated one from the Materials Cloud three-dimensional crystals database, as copied in the data set Massive Atomic Diversity"}, "ground_state": {"method": "r²SCAN", "program": "dft", "energy_above_hull_meV_per_atom": 56, "band_gap_eV": 4.01, "magnetic_order": "none"}, "notes_on_the_results": {"notes": ["With 2% less and more volume (steps of 0.02 in ln V), and the shape and atoms relaxed, the pressure changes by +0.40 and −0.49 GPa, which is a bulk modulus of 22.2 GPa. Each 1% of volume changes a by 0.10%, b by 0.16% and c by 0.32%, and the angles too.", "The r²SCAN gap changes by +2 meV when squeezed and by +15 meV when stretched. Those make no single slope. The squeezed side alone gives a dE/d ln V of −0.08 eV and the stretched side 0.76, and neither counts as a result.", "The least direct gap changes by +2 meV when squeezed and by +15 meV when stretched. Those make no single slope. The squeezed side alone gives a dE/d ln V of −0.08 eV and the stretched side 0.76, and neither counts as a result.", "Its elastic constants give a hydrostatic bulk modulus of 20.6 GPa instead, so the modulus and any slopes are rough."]}, "run_times": {"this_property": ["r²SCAN relaxation in a fixed cell, 9 runs (20 atoms, 175 k-points): from 17 s (2 steps) to 34 s (7 steps) on 16 vCPUs (AMD EPYC), summing to 3.9 min.", "r²SCAN single point with band energies, 3 runs (20 atoms, bands at 70 k-points): from 8 s to 9 s (both of those: 36 k-points) on 16 vCPUs (AMD EPYC), summing to 26 s.", "Together these used 70 vCPU-minutes."]}}